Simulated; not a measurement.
{"formula": "SrAgZn2Sn", "space_group": "Imm2", "property": "relaxed structure and formation energy", "method": {"name": "r²SCAN", "program": "dft", "known_error": "On alloys and other crystals with few anions or none in our tests, it missed measured formation enthalpies by 0.05 eV per atom and volumes by 1.5% on average. Its competing phases and elements may have used any of our builds. Put on one zero, their energies agreed within 0.13 meV per atom in nine of ten, but about one magnetic run in fifty ended in another state."}, "notes": ["A learned potential took the relaxation's first steps, and DFT finished it. No distortion of lower symmetry was looked for, except any that an order of spins or orbitals brings, so the crystal may be unstable against one.", "The values with spin–orbit coupling rest on a further run, with no atom moved. All the others leave it out.", "The hull is built from a list of measured and predicted phases of these elements, in the same method. Most of those were relaxed by a learned potential and then loosely by DFT, which in a few left the potential's cell as it was.", "In our tests the cohesive energies of 22 transition metals missed by 0.4 eV per atom on average, and a compound carries its elements' errors in proportion.", "The states at the Fermi level are averaged over about 0.1 eV.", "A label such as Zn1 counts that element's sites, in the structure's order.", "The formation energy is relative to fcc Sr (ferromagnetic in r²SCAN, unlike the real metal; the moments lower that metal by about 8 meV per Sr atom), fcc Ag, hcp Zn and grey Sn.", "Our list of phases has no other structure of this formula, so none was compared.", "r²SCAN puts grey tin, the reference for Sn, about 0.1 eV per atom too far below white tin, the metal (against the real difference in Mehl et al., arXiv:2010.07168). So a metal's formation energy can be about 0.1 eV too high for each Sn atom, as our fit to measured intermetallics also finds, with a wide scatter. That changes its energy above the hull only where elemental Sn is a competing phase."], "values": {"formation_energy_eV_per_atom": -0.316, "energy_above_hull_meV_per_atom": 78, "cohesive_energy_eV_per_atom": 2.49, "band_gap_eV": 0.0, "states_at_fermi_level_per_eV_per_atom": 0.37, "unenhanced_sommerfeld_coefficient_mJ_per_K2_per_mol_of_atoms": 0.86, "density_g_per_cm3": 6.48, "volume_Å3_per_atom": 22.82, "magnetic_order": "none", "formation_energy_with_spin_orbit_eV_per_atom": -0.317, "band_gap_with_spin_orbit_eV": 0.0, "states_at_fermi_level_with_spin_orbit_per_eV_per_atom": 0.37, "dimensions_of_bonding": 3, "is_polar": true, "nearest_neighbours_Å": {"Ag–Zn": 2.61, "Zn–Zn": 2.62, "Zn–Sn": 2.67, "Sr–Zn": 3.46}, "neighbours": {"Sr": "8 Zn (2 at 3.46, 4 at 3.51 and 2 at 3.66 Å), 4 Sn at 3.49 Å and 4 Ag (2 at 3.51 and 2 at 3.61 Å) [1 more Sn at 4.15 Å]", "Ag": "6 Zn (2 at 2.61 and 4 at 3.23 Å), 2 Sn at 2.75 Å and 4 Sr (2 at 3.51 and 2 at 3.61 Å) [distorted cuboctahedron]", "Zn1": "2 Ag at 2.61 Å, 2 Zn at 2.62 Å, 1 Sn at 2.67 Å and 4 Sr at 3.51 Å", "Zn2": "2 Zn at 2.62 Å, 2 Sn at 2.74 Å, 4 Ag at 3.23 Å and 4 Sr (2 at 3.46 and 2 at 3.66 Å) [distorted cuboctahedron]", "Sn": "3 Zn (1 at 2.67 and 2 at 2.74 Å), 2 Ag at 2.75 Å and 4 Sr at 3.49 Å [1 more Sr at 4.15 Å]"}, "lowest_mixture_of_other_formulas": [{"formula": "SrZnSn", "space_group": "P6_3/mmc", "share_of_atoms": 0.538, "formation_energy_eV_per_atom": -0.62, "structure_is_from": "the Materials Project"}, {"formula": "Ag2Zn", "space_group": "P-62m", "share_of_atoms": 0.269, "formation_energy_eV_per_atom": -0.038, "structure_is_from": "Alexandria"}, {"formula": "Sr4Zn51", "space_group": "R-3", "share_of_atoms": 0.141, "formation_energy_eV_per_atom": -0.219, "structure_is_from": "the Materials Project"}, {"formula": "SrAg2Sn2", "space_group": "I4/mmm", "share_of_atoms": 0.051, "formation_energy_eV_per_atom": -0.381, "structure_is_from": "the Materials Project"}], "energy_above_that_mixture_meV_per_atom": 78}, "structure": {"cell": {"a": 4.539, "b": 4.607, "c": 10.913}, "sites": [["Sr", "2a", 0, 0, 0], ["Ag", "2b", 0, 0.5, 0.2425], ["Zn", "2a", 0, 0, 0.6252], ["Zn", "2b", 0, 0.5, 0.7392], ["Sn", "2a", 0, 0, 0.3804]], "relaxed_in": "r²SCAN", "before_relaxation": {"source": "a calculated one from the Alexandria database", "space_group": "Imm2", "cell": {"a": 4.56, "b": 4.595, "c": 11.207}, "sites": [["Sr", "2a", 0, 0, 0], ["Ag", "2b", 0, 0.5, 0.2405], ["Zn", "2a", 0, 0, 0.6219], ["Zn", "2b", 0, 0.5, 0.7388], ["Sn", "2a", 0, 0, 0.3803]]}}, "notes_on_the_results": {"notes": ["No lower state came from starting with parallel spins."]}, "run_times": {"relaxation_and_ground_state": ["The learned potential PET-MAD, first guess at the structure, which DFT may not use (5 atoms): 15 s on 4 vCPUs (Intel Xeon).", "r²SCAN single point, 5 runs (5 atoms): from 9 s (288 k-points, light settings) to 28 s (864 k-points) on 4 vCPUs (AMD EPYC), summing to 76 s.", "r²SCAN relaxation (5 atoms, 320 k-points, 5 steps): 22 s on 4 vCPUs (AMD EPYC).", "r²SCAN relaxation (5 atoms, 864 k-points, 4 steps): 14 s on 16 vCPUs (AMD EPYC).", "r²SCAN single point with band energies (5 atoms, 432 k-points, bands at 326 k-points): 36 s on 4 vCPUs (AMD EPYC).", "r²SCAN single point with density of states (5 atoms, 243 k-points, 1,944-point k-mesh for the density of states): 19 s on 4 vCPUs (AMD EPYC).", "r²SCAN+SOC single point with density of states (5 atoms, 243 k-points, 1,944-point k-mesh for the density of states): 28 s on 16 vCPUs (AMD EPYC).", "Together these used 22 vCPU-minutes."]}}